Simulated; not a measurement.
{"formula": "NbSe2I2", "space_group": "C2/m", "property": "one free layer's structure and bands, and the energy to peel it off the crystal", "method": {"name": "r²SCAN+rVV10, with HSE06 for the gap that is marked so", "program": "dft", "known_error": "In our tests its exfoliation energies lay within the wide scatter of measurements for three crystals and 35% under the one measurement for a fourth, the gaps of 11 monolayers were on average a fifth narrower than tunnelling spectra give on a substrate (which itself narrows them), and the ionisation energies of three dichalcogenides were within 0.15 eV of the usual values on a substrate, so that with the narrow gaps their affinities came out 0.4 to 0.6 eV too large, while wide-gap BN's ionisation energy was 1.5 eV too small. Those tests were all without HSE06."}, "notes": ["Here k is in the reciprocal vectors of the layer's cell.", "The layer's other figures leave out spin–orbit coupling.", "The shortest contact between the crystal's layers is Se–Se.", "The layer was relaxed with about 14 Å of vacuum between its images, keeping its symmetry, and wasn't tested for distortions or unstable vibrations. Its cell is converged to about 0.3% by its stress, with any steps made between relaxations in fixed cells.", "The space group and the ground state are the bulk crystal's, as are the sizes of the errors in the later notes, though their warnings about the method hold for the layer too.", "The remaining notes are on the crystal's structure and ground state.", "The gap in r²SCAN+rVV10 is typically 20 to 30% too narrow, by our tests."], "caution": "Some of these results are doubtful; see the notes after them.", "values": {"exfoliation_energy_meV_per_Å2": 14.3, "exfoliation_energy_meV_per_atom": 62, "layer_band_gap_eV": 1.35, "layer_gap_is_direct": null, "layer_least_direct_gap_eV": 1.42, "layer_least_direct_gap_at": "k = (0.5, −0.5)", "layer_band_gap_hse06_eV": 1.99, "layer_band_gap_with_spin_orbit_eV": 1.33, "layer_ionisation_energy_eV": 5.47, "layer_electron_affinity_eV": 4.12, "layer_magnetic_order": "none", "layer_thickness_between_outermost_nuclei_Å": 4.37, "layer_strain_when_freed_percent": {"least": -0.2, "greatest": 0.2}, "layer_spacing_in_the_crystal_Å": 7.0, "shortest_contact_between_layers_Å": 3.81}, "structure": {"free_layer": {"layer_group_in_its_standard_setting": "c2/m11", "cell": {"a": 7.013, "b": 7.013, "gamma": 118.38}, "columns": ["element", "x", "y", "height_Å"], "atoms": [["Nb", 0.1213, 0.8787, 0.0], ["Nb", 0.8787, 0.1213, 0.0], ["Se", 0.9834, 0.9834, -2.186], ["Se", 0.7234, 0.7234, -0.863], ["Se", 0.2766, 0.2766, 0.863], ["Se", 0.0166, 0.0166, 2.186], ["I", 0.1142, 0.5204, -1.664], ["I", 0.5204, 0.1142, -1.664], ["I", 0.4796, 0.8858, 1.664], ["I", 0.8858, 0.4796, 1.664]], "relaxed_in": "r²SCAN+rVV10"}, "bulk_crystal": {"cell": {"a": 7.169, "b": 12.065, "c": 7.447, "beta": 109.97}, "sites": [["Nb", "4g", 0, 0.1211, 0], ["Se", "4i", 0.127, 0, 0.3131], ["Se", "4i", 0.3214, 0, 0.1247], ["I", "8j", 0.2352, 0.2031, 0.764]], "relaxed_in": "r²SCAN+rVV10", "starting_structure": "a calculated one from the Materials Project"}}, "ground_state": {"method": "r²SCAN+rVV10", "program": "dft", "energy_above_hull_meV_per_atom": 0, "magnetic_order": "none"}, "notes_on_the_results": {"notes": ["The layer's gap comes out indirect, with its valence top at a point near k = (0.28, −0.28) and its conduction bottom at k = (0.5, −0.5), but by under 0.1 eV, too little for the method to settle.", "In HSE06, by the DFT code, at the same positions and without spin–orbit coupling, the layer's gap is 1.99 eV, direct or nearly so. The crystal's gap in HSE06 is 1.79 eV.", "In the DFT code's r²SCAN+rVV10, the layer's gap is 1.33 eV with spin–orbit coupling and 1.35 eV without."]}, "run_times": {"this_property": ["r²SCAN+rVV10 single point, 12 runs (10 atoms): from 8 s (9 k-points, cell with vacuum) to 43 s (4×4×4 k-mesh) on 4 vCPUs, summing to 6.2 min.", "r²SCAN+rVV10 relaxation in a fixed cell, 4 runs (10 atoms, 16 k-points, cell with vacuum): from 9 s (5 steps) to 12 s (4 steps) on 16 vCPUs (Intel Xeon), summing to 42 s.", "r²SCAN+rVV10 single point with band energies, 6 runs (10 atoms, cell with vacuum): from 14 s to 36 s (both of those: 16 k-points, bands at 34 k-points) on 16 vCPUs (Intel Xeon), summing to 2.5 min.", "HSE06 single point with band energies (10 atoms, 12 k-points, bands at 4 k-points, cell with vacuum): 50 s on 32 vCPUs (Intel Xeon).", "HSE06 single point with band energies (10 atoms, 63 k-points, bands at 4 k-points): 39 s on 16 vCPUs (Intel Xeon).", "r²SCAN+rVV10+SOC single point with band energies (10 atoms, 9 k-points, bands at 10 k-points, cell with vacuum): 27 s on 16 vCPUs (Intel Xeon).", "Together these used 2.0 vCPU-hours."]}}